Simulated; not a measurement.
{"formula": "YIr2Si2", "space_group": "P4/nmm", "property": "relaxed structure and formation energy", "method": {"name": "r²SCAN", "program": "our DFT code", "known_error": "On alloys and other crystals with few anions or none in our tests, it missed measured formation enthalpies by 0.05 eV per atom and volumes by 1.5% on average. Its competing phases and elements may have used one too. Put on one zero, their energies agreed within 0.13 meV per atom in nine of ten, but about one magnetic run in fifty ended in another state."}, "notes": ["A learned potential took the relaxation's first steps, and DFT finished it. No distortion of lower symmetry was looked for, except any that an order of spins or orbitals brings, so the crystal may be unstable against one.", "The values with spin–orbit coupling rest on a further run, with no atom moved. All the others leave it out. In our tests on six compounds, our DFT code and VASP differed by 0.01 eV per atom on average in the coupling's effect on the formation energy.", "The hull is built from a list of measured and predicted phases of these elements, in the same method. Most of those were relaxed by a learned potential and then loosely by DFT, which in a few left the potential's cell as it was.", "In our tests the cohesive energies of 22 transition metals missed by 0.4 eV per atom on average, and a compound carries its elements' errors in proportion.", "The states at the Fermi level are averaged over about 0.1 eV.", "A label such as Ir1 counts that element's sites, in the structure's order.", "The formation energy is relative to hcp Y (ferromagnetic in r²SCAN, unlike the real metal; the moments lower it by about 40 meV per atom), fcc Ir and diamond Si.", "A real form can lie above another if it is made at high pressure or temperature. DFT can also misrank two forms, as r²SCAN puts rutile above anatase, and hcp Co above bcc."], "structure": {"origin_choice": 2, "cell": {"a": 4.108, "c": 9.819}, "sites": [["Y", "2c", 0.25, 0.25, 0.2541], ["Ir", "2a", 0.75, 0.25, 0], ["Ir", "2c", 0.25, 0.25, 0.6288], ["Si", "2b", 0.75, 0.25, 0.5], ["Si", "2c", 0.25, 0.25, 0.8696]], "relaxed_in": "r²SCAN", "before_relaxation": {"source": "a measured one from the Crystallography Open Database", "space_group": "P4/nmm", "origin_choice": 2, "cell": {"a": 4.072, "c": 9.72}, "sites": [["Y", "2c", 0.25, 0.25, 0.252], ["Ir", "2a", 0.75, 0.25, 0], ["Ir", "2c", 0.25, 0.25, 0.626], ["Si", "2b", 0.75, 0.25, 0.5], ["Si", "2c", 0.25, 0.25, 0.867]]}}, "values": {"formation_energy_eV_per_atom": -1.147, "energy_above_hull_meV_per_atom": 28, "cohesive_energy_eV_per_atom": 6.69, "band_gap_eV": 0.0, "states_at_fermi_level_per_eV_per_atom": 0.44, "unenhanced_sommerfeld_coefficient_mJ_per_K2_per_mol_of_atoms": 1.03, "density_g_per_cm3": 10.61, "volume_Å3_per_atom": 16.57, "magnetic_order": "none", "formation_energy_with_spin_orbit_eV_per_atom": -1.136, "band_gap_with_spin_orbit_eV": 0.0, "states_at_fermi_level_with_spin_orbit_per_eV_per_atom": 0.46, "dimensions_of_bonding": 3, "is_polar": false, "nearest_neighbours_Å": {"Ir–Si": 2.36, "Y–Ir": 3.12}, "neighbours": {"Y": "8 Ir (4 at 3.12 and 4 at 3.23 Å) and 8 Si (4 at 3.15 and 4 at 3.17 Å) [1 more Si at 3.78 Å]", "Ir1": "4 Si at 2.42 Å, 4 Ir at 2.90 Å and 4 Y at 3.23 Å", "Ir2": "5 Si (1 at 2.36 and 4 at 2.41 Å) and 4 Y at 3.12 Å", "Si1": "4 Ir at 2.41 Å, 4 Si at 2.90 Å and 4 Y at 3.17 Å", "Si2": "5 Ir (1 at 2.36 and 4 at 2.42 Å) and 4 Y at 3.15 Å [1 more Y at 3.78 Å]"}, "lowest_mixture_of_other_formulas": [{"formula": "Y4Ir13Si9", "space_group": "Pmmn", "share_of_atoms": 0.416, "formation_energy_eV_per_atom": -1.069, "structure_is_by_analogy": true}, {"formula": "Y2Ir3Si5", "space_group": "Ibam", "share_of_atoms": 0.32, "formation_energy_eV_per_atom": -1.048, "structure_is_from": "the Materials Project"}, {"formula": "Y3Ir4Si4", "space_group": "Immm", "share_of_atoms": 0.264, "formation_energy_eV_per_atom": -1.139, "structure_is_from": "Alexandria"}], "energy_above_that_mixture_meV_per_atom": -66}, "measured": ["Measured at 293 K: a = 4.072 Å and c = 9.720 Å (Revue de Chimie Minerale 21, 239, 1984; COD 1518050). The relaxed volume is 2.8% larger. In the measured cell, the relaxed fractional coordinates put every atom within 0.03 Å of its measured place.", "The measured superconducting critical temperature is 2.52 K, by heat capacity, on a polycrystal (Vališka et al., arXiv:1205.6667, 2012).", "The measured Sommerfeld coefficient is 8 mJ/K² per mole of formula units, from the heat capacity, on a polycrystal (Vališka et al., arXiv:1205.6667, 2012).", "Measured: Sommerfeld coefficient 1.6 mJ/(K² mol of atoms) (from the heat capacity, on a polycrystal).", "Measured: volume 16.12 Å³/atom (293 K, diffraction)."], "notes_on_the_results": {"notes": ["The crystal lies 28 meV per atom above another structure of this formula, one from the Materials Project in space group I4/mmm. That structure has a formation energy of −1.175 eV per atom and 16.4 Å³ per atom, and is listed with 5 atoms in its primitive cell. On its own mesh of k-points, that structure's gap is zero in r²SCAN.", "The relaxed crystal is itself among the listed phases, one from the Materials Project, and the Materials Project or the COD lists a sample in its space group.", "No lower state came from starting with parallel spins."]}, "run_times": {"relaxation_and_ground_state": ["Our DFT code, r²SCAN single point, 5 runs (10 atoms): from 9 s (196 k-points, light settings) to 22 s (576 k-points) on 4 vCPUs (AMD EPYC), summing to 69 s.", "Our DFT code, r²SCAN relaxation (10 atoms, 256 k-points, 4 steps): 7 s on 16 vCPUs (AMD EPYC).", "Our DFT code, r²SCAN single point with band energies (10 atoms, 256 k-points, bands at 148 k-points): 9 s on 16 vCPUs (AMD EPYC).", "Our DFT code, r²SCAN single point with density of states (10 atoms, 147 k-points, 1,176-point k-mesh for the density of states): 18 s on 4 vCPUs (AMD EPYC).", "Our DFT code, r²SCAN+SOC single point with density of states (10 atoms, 147 k-points, 1,176-point k-mesh for the density of states): 19 s on 16 vCPUs (AMD EPYC).", "Together these used 15 vCPU-minutes."]}}